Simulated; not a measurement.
{"material": "amorphous Ge₄₅Te₅₀Se₅", "nominal_atomic_percent": {"Ge": 45.0, "Se": 5.0, "Te": 50.0}, "how_its_cells_were_made": "A learned potential (a NEP) cooled 6 melts of about 100 atoms (starting temperature 1200 K) at 0.7 to 2.1 K/ps, under 0.3 GPa, and another, PET-MAD, annealed them. VASP, in r²SCAN+rVV10 without spin, then relaxed each glass's atoms and volume at 0 K. The melts were cooled under a load, which was chosen to bring six trial glasses near their measured densities. So fast a quench leaves more disorder than a real glass has, and the composition may really crystallise or unmix.", "remarks": ["Some of these results are doubtful; see the notes after them."], "cell": "Number 3 of 5. One cell's values scatter about the glass's.", "atoms_in_the_cell": {"Ge": 45, "Se": 5, "Te": 50}, "structure": {"method": "A learned potential's quench, last relaxed in r²SCAN+rVV10 by our DFT code.", "cubic_cell_side_angstrom": 14.39, "positions_angstrom": {"Ge": [[8.68, 8.79, 5.99], [5.01, 10.82, 11.31], [11.62, 10.44, 13.36], [6.17, 12.45, 4.75], [13.72, 3.38, 1.36], [7.11, 6.59, 12.32], [4.79, 3.88, 12.11], [4.64, 8.65, 4.54], [12.74, 13.66, 0.05], [10.69, 6.3, 2.03], [2.37, 12.06, 4.09], [1.8, 0.65, 1.49], [3.47, 14.07, 11.96], [12.93, 8.08, 11.48], [10.47, 3.22, 3.54], [12.57, 8.49, 4.02], [11.27, 10.9, 8.41], [10.66, 5.21, 9.28], [3.51, 2.48, 0.91], [8.3, 2.12, 11.19], [5.65, 12.94, 0.66], [12.41, 12.5, 6.93], [2.7, 4.95, 8.17], [3.71, 4.83, 3.77], [4.14, 1.5, 5.01], [3.13, 12.69, 8.62], [7.02, 6.1, 9.71], [7.46, 11.94, 8.62], [0.74, 10.68, 0.29], [0.37, 8.86, 7.91], [0.79, 1.59, 8.86], [1.04, 8.59, 3.83], [4.63, 8.71, 8.13], [7.22, 9.68, 14.26], [9.84, 2.38, 0.08], [14.19, 7.07, 0.17], [14.04, 1.32, 5.43], [13.08, 4.54, 8.95], [13.16, 11.05, 4.12], [3.38, 7.3, 0.88], [10.55, 8.69, 7.67], [9.15, 13.4, 14.22], [10.98, 2.48, 7.36], [7.64, 2.42, 6.92], [0.49, 3.91, 12.05]], "Se": [[13.25, 2.66, 10.46], [11.64, 12.84, 4.73], [6.57, 4.68, 13.65], [5.12, 2.98, 2.63], [13.66, 11.87, 12.92]], "Te": [[5.95, 0.13, 6.5], [12.68, 0.18, 8.42], [2.01, 0.36, 6.41], [9.14, 1.03, 8.82], [13.42, 10.33, 9.81], [1.22, 13.83, 10.58], [11.74, 1.55, 1.93], [8.51, 11.43, 6.16], [8.65, 4.5, 2.25], [9.88, 4.27, 11.6], [4.08, 13.82, 2.94], [2.82, 10.17, 9.75], [6.4, 3.42, 9.83], [9.32, 4.9, 7.1], [4.34, 6.56, 9.89], [2.7, 3.05, 10.14], [0.3, 11.26, 6.39], [9.66, 1.37, 5.23], [10.3, 7.67, 10.08], [5.33, 13.56, 10.13], [1.11, 6.3, 2.38], [1.12, 2.45, 3.4], [4.41, 11.1, 6.32], [6.57, 7.31, 6.27], [1.28, 8.33, 12.84], [12.59, 5.32, 13.54], [12.33, 4.97, 3.86], [9.77, 8.53, 3.61], [5.05, 1.43, 13.31], [5.17, 8.47, 13.06], [3.34, 12.02, 13.62], [7.89, 0.76, 1.27], [9.68, 11.79, 10.22], [0.2, 6.42, 10.02], [2.8, 4.75, 14.04], [7.39, 11.95, 12.8], [12.81, 9.12, 1.1], [6.72, 10.87, 2.16], [10.8, 0.31, 12.65], [12.63, 7.51, 6.68], [0.11, 3.77, 6.79], [3.03, 9.89, 2.49], [5.39, 6.74, 2.69], [9.01, 7.78, 13.86], [10.69, 11.85, 1.21], [0.21, 1.58, 13.68], [0.12, 12.63, 2.4], [2.58, 7.37, 5.75], [6.81, 9.5, 9.52], [4.61, 3.99, 6.29]]}}, "density": {"method": "The volume that VASP's r²SCAN+rVV10 gave after the learned potential's quench.", "known_error": "It was about 4% under the measured density in 32 chalcogenide glasses and films.", "g_per_cm3": 5.6}, "thermal_conductivity": {"method": "Calculated by the harmonic theory of Allen and Feldman, in r²SCAN+rVV10 without spin, by our plane-wave PAW DFT code. That relaxed the cell's atoms again at its volume, to 0.003 eV/Å, and found its force constants by perturbation theory, at 300 eV and Γ. They were interpolated to 4×4×4 wavevectors. The long-ranged forces of the Born charges are left out in this cell, where the filled and empty levels at that k-point, which may be a defect's, lie within 0.5 eV, and the levels there are smeared by 0.05 eV. A mode's diffusivity sums its couplings to the others by the heat flux, and we gave that sum's delta function a Gaussian's standard deviation of 0.32 meV, which is four spacings of the lower half of the modes. The modes have Bose–Einstein statistics, and the structure is frozen at every temperature. Anharmonicity, the long free paths of sound waves, any electrons' heat and a film's interfaces are left out.", "known_error": "It usually reads low, and it failed its check on changes. For about 35 chalcogenide glasses and films at room temperature, it gave a median of about 0.75 of the measured value, and 0.6 to 1.15 for eight in ten. Most bulk selenides read about 0.7, as did Ge₂Sb₂Te₅, the best-measured film, while one laboratory's films and two Te-rich glasses mostly read high. It followed the changes among bulk Ge–Ga–Se glasses, but among like tellurides it did worse than assuming none. Other temperatures are unchecked, and many such glasses soften or crystallise below 600 K.", "at_300_k_w_per_m_k": 0.19, "along_x_y_and_z_at_300_k_w_per_m_k": [0.174, 0.203, 0.193], "by_temperature_w_per_m_k": {"100 K": 0.175, "150 K": 0.184, "200 K": 0.187, "250 K": 0.189, "300 K": 0.19, "400 K": 0.191, "500 K": 0.191, "600 K": 0.191}}, "notes_on_the_results": {"remarks": ["2 of the 6 melts showed Bragg peaks at first, and ended amorphous only when cooled again, faster.", "1 of the 6 melts ended with crystallites or stacked layers, and is left out."]}, "run_times": ["r²SCAN+rVV10 relaxation, perturbation theory and Allen–Feldman sums in our DFT code (100 atoms): 896 s on 16 vCPUs (AMD EPYC)."]}